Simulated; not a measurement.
{"formula": "SrZn2Ge2", "space_group": "I4/mmm", "property": "plasma frequency and Fermi velocity", "method": {"name": "r²SCAN", "program": "The DFT code and BoltzTraP2 26.3.1", "known_error": "In our tests on 28 metals, its plasma frequencies missed the measured ones by 13% in the median and were mostly too high, most of all in the magnets Fe and FeSn, at 1.7 and 2.6 times the measured."}, "notes": ["BoltzTraP2 interpolated the bands from 1224 irreducible k-points. The sums over the Fermi surface are at 300 K, without spin–orbit coupling. The plasma frequency is Drude's, unscreened. All electrons are taken to have one mean free path λ, which isn't calculated. Correlations that make electrons heavier are left out.", "The remaining notes are on the crystal's structure and ground state.", "A crystal with this formula and space group has been made, but this one began from another, predicted structure, and needn't have the same arrangement of atoms."], "caution": "The crystal's structure or ground state is in some doubt; see the notes after the results.", "structure": {"cell": {"a": 4.411, "c": 10.539}, "sites": [["Sr", "2a", 0, 0, 0], ["Zn", "4e", 0, 0, 0.3828], ["Ge", "4d", 0, 0.5, 0.25]], "relaxed_in": "r²SCAN", "starting_structure": "a calculated one from the Alexandria database"}, "values": {"plasma_frequency_eV": 6.84, "rms_fermi_velocity_1e5_m_per_s": 11.2, "resistivity_times_mean_free_path_1e-16_ohm_m2": 12.5, "lowest_plasma_frequency_eV": 4.42, "highest_plasma_frequency_eV": 7.77, "resistivity_times_mean_free_path_along_best_axis_1e-16_ohm_m2": 10.2, "resistivity_times_mean_free_path_along_worst_axis_1e-16_ohm_m2": 23.0}, "ground_state": {"method": "r²SCAN", "program": "dft", "energy_above_hull_meV_per_atom": 81, "magnetic_order": "none"}, "notes_on_the_results": {"notes": ["The plasma frequency is 7.77 eV in the ab plane and 4.42 along c, with a root mean square of 6.84. On their own k-mesh, these sums have 0.29 states per eV and atom at the Fermi level.", "The resistivity times λ is 10.2 × 10⁻¹⁶ Ω m² in the ab plane and 23.0 along c, with a harmonic mean of 12.5.", "The remaining notes are on the crystal's structure and ground state.", "The crystal lies 81 meV per atom above another structure of this formula, one built by analogy with a form of SrZn₂Sn₂, in space group P4/nmm."]}, "run_times": {"this_property": ["r²SCAN single point with band energies, 5 runs (5 atoms, 512 k-points): from 11 s (bands at 89 k-points) to 19 s (bands at 320 k-points) on 4 vCPUs (AMD EPYC), summing to 75 s.", "r²SCAN single point with band energies, 2 runs (5 atoms, 512 k-points): 8 s (bands at 444 k-points) and 13 s (bands at 1,224 k-points) on 16 vCPUs (AMD EPYC).", "BoltzTraP2, band interpolation and Boltzmann transport, 4 runs (5 atoms, 4 bands): from 7 s (89 irreducible k-points) to 16 s (1,224 irreducible k-points) on 4 vCPUs (AMD EPYC), summing to 39 s.", "Together these used 13 vCPU-minutes."]}}